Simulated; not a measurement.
{"fragment": "HF", "formula": "HF", "covered_by": "O*, 9 in the cell, or 8.0 a nm²", "face": "Mo(110)", "about": "Part of a network of reactions for the thermal atomic layer deposition of Mo on itself. The slab was cut from the crystal at rev-vdW-DF2's lattice (a = 3.149 Å), and is 6.7 Å thick, with its lowest 50% of atoms held. In rev-vdW-DF2's tests of this slab with Cl, CO and an adatom, a finer k-mesh than the energies' moved an energy of adsorption by up to 0.03 eV (1.5%), a wider cell (where the site was the same) by 0.02 eV (0.8%), and more held layers by 0.02 eV (0.9%), where the percentages are of those energies' mean size. ", "method": "Plane-wave PAW DFT in our DFT code. rev-vdW-DF2 made the structures and vibrations, from starts that learned potentials proposed, and r²SCAN+rVV10, optB88-vdW and RPBE are single points on those structures. optB88-vdW is close kin to rev-vdW-DF2, so their agreement shows little. RPBE has no dispersion, so it binds large fragments too weakly, to the slab and to each other. A star marks what is adsorbed. Energies are electronic, with no zero-point energy unless they say so. PET-MAD ran with D3 dispersion. The slab is Mo64, with its lowest 32 atoms held, in a cell of 1.12 nm² by 22.5 Å, with a dipole correction. Its k-mesh is 2×2 shifted for structures and 3×3 for energies, which are extrapolated from a Gaussian smearing of 0.2 eV. Each energy had a search for lower electronic states. rev-vdW-DF2's also tested for a magnet, and the other methods have spin only where it found one. In a bond or a structure the slab's atoms are marked (s) and the layer's (l), and z is from the slab's highest atom under the layer alone. Atoms count as bonded within 1.22 times the sum of their covalent radii plus 0.1 Å, and hollows of different stacking aren't told apart. Wavenumbers are with the slab held still, so by the reduced mass the stretch of a bond to one of its atoms is too low, by up to about half where that atom is much the lighter. The layer is held still too, so the stretch of a heavy atom's bond to one of its light atoms can be several times too low. The layer's copies are spectators, and whatever the equation names is added to them. Every structure has that same count, which stay whole on the slab but are arranged anew, and its energy is taken against the layer alone, as its own search arranged it, which needn't be the lowest way. What is added can squeeze the spectators into the rest of a small cell, which can cost more than on a wide face at this coverage. Only a metal atom that is added, bare or in a complex, may bond to spectators, and not if one of its ligands is their like. Any other bond to one counts as another species, and so as another step. Whether such a layer would form, or last at a process's temperature, isn't tested here.", "the_layer_alone_in_rev-vdW-DF2": {"copies_by_their_bonds": {"O to 3 Mo": 9}}, "known_errors": ["Against 9 binding energies of H, O and small molecules on Ru, Rh and Ir, derived from measurements, the mean absolute error was 0.33 eV (29% of the mean size) in rev-vdW-DF2, 0.49 (43%) in r²SCAN+rVV10, 0.33 (29%) in optB88-vdW and 0.29 (25%) in RPBE. In rev-vdW-DF2, all of them were too strong. RPBE's error is mostly that of NH₃ and two alkanes, which it binds too weakly or not at all. In rev-vdW-DF2, 7 differences between them of over 0.2 eV (0.61 on average) were 25% off, and 100% had the right sign. So rev-vdW-DF2 missed our pass mark (0.2 eV and 25%, with differences under 50% off and 85% right in sign). Trends between faces are barely tested. No measured case had a halogen, a precursor or a large ligand, or was on Mo or a compound.", "That check is of clean faces. Among spectators only two values were checked, water's binding among O on Ru and CO's barrier to burning among O on Rh (with 0.44 of a layer, against the measured 0.5), and the mean absolute error was 0.18 eV (20% of the mean size) in rev-vdW-DF2, 0.33 (37%) in r²SCAN+rVV10, 0.18 (21%) in optB88-vdW and 0.27 (30%) in RPBE. These are too few for a pass.", "A lower arrangement may exist. A fragment that is no step's reactant has seldom had such a start.", "Of 161 random states and tops on covered faces, a search twice as long from another seed found one lower by over 0.1 eV for 29 (18%), by 1.12 eV at most, and only a higher one for 25. It found one for 1 of the 2 that had none.", "In 14 random cases with no spin in the narrower cells, VASP's r²SCAN+rVV10 gave the saddles' heights over their two ends within 0.008 eV of this program's on average (1.0% of their mean size), and 0.04 eV at worst."], "search": "The learned potential PET-MAD relaxed 72 starts, and then 32 changes to the lowest. Some were set aside, as it broke up (1 start). Another learned potential relaxed the lowest again. DFT relaxed 5 of the proposed structures.", "reaction": "HF(g) → HF*", "its_energy_eV": {"covered": {"rev-vdW-DF2": -0.41, "r²SCAN+rVV10": -0.53, "optB88-vdW": -0.44, "RPBE": -0.01, "range": "0.52 eV, 150% of their mean size (0.12 eV without RPBE)", "signs": "too near zero to tell"}, "clean": {"rev-vdW-DF2": -0.32, "r²SCAN+rVV10": -0.41, "optB88-vdW": -0.32, "RPBE": -0.05}}, "rise_from_the_clean_face_eV": {"rev-vdW-DF2": -0.09, "r²SCAN+rVV10": -0.12, "optB88-vdW": -0.11, "RPBE": 0.04, "range": "0.16 eV, of values near zero (0.03 eV without RPBE)", "signs": "differ, but only by RPBE's"}, "in_rev-vdW-DF2": {"bonded": "F to 1 Mo", "bonded_on_the_clean_face": "F to 1 Mo", "bonds_to_the_slab_Å": {"F1–Mo(s)": [2.4]}, "own_bonds_Å": {"F1–H2": 1.0}, "bader_charge_e": -0.03, "bader_charges_e": {"F1": -0.73, "H2": 0.7}, "work_function_eV": {"the_layer_alone": 5.43, "with_it": 5.45}, "wavenumbers_cm-1": "130 158 222 877 959 2605", "to_the_nearest_spectators_Å": ["H2–O(l) 1.50", "F1–O(l) 2.68", "F1–O(l) 3.65"], "structure_Å": "F1 0.00 0.00 2.23; H2 -0.67 0.72 2.04; Mo(s) 0.79 -0.17 -0.02; O(l) -1.44 1.56 1.06; O(l) 2.19 0.93 0.98; O(l) -3.30 -0.98 1.03"}, "run_times": ["a search for a fragment's layers with the learned potential PET-MAD (89 atoms): 1,288 s on 16 vCPUs (AMD EPYC).", "anneals by molecular dynamics, and relaxations with a learned potential, and not DFT (73 atoms): 126 s on one shared H100.", "relaxations with a learned potential, and not DFT, 2 runs (73 to 75 atoms): 1 to 2 s each on one shared H100.", "rev-vdW-DF2 relaxation of a slab in our DFT code, 10 runs (73 to 75 atoms): 36 to 329 s each on 16 vCPUs (AMD EPYC, Intel Xeon).", "rev-vdW-DF2 single point on a slab in our DFT code, with a search for lower electronic states, 3 runs (73 to 75 atoms): 18 to 238 s each on 16 vCPUs (AMD EPYC).", "a search for a fragment's poses with the learned potential PET-MAD (66 atoms): 83 s on 16 vCPUs (AMD EPYC).", "a search for a fragment's poses among spectators with the learned potential PET-MAD (75 atoms): 157 s on 16 vCPUs (AMD EPYC).", "r²SCAN+rVV10 single point on a slab in our DFT code, with a search for lower electronic states, 2 runs (73 to 75 atoms): 95 to 398 s each on 16 vCPUs (AMD EPYC, Intel Xeon).", "optB88-vdW single point on a slab in our DFT code, with a search for lower electronic states, 2 runs (73 to 75 atoms): 36 to 52 s each on 16 vCPUs (AMD EPYC).", "RPBE single point on a slab in our DFT code, with a search for lower electronic states, 2 runs (73 to 75 atoms): 32 to 117 s each on 16 vCPUs (AMD EPYC, Intel Xeon).", "rev-vdW-DF2 force constants of an adsorbate by finite differences in our DFT code (75 atoms): 162 s on 16 vCPUs (AMD EPYC)."]}